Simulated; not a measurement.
{"formula": "Hf2AgAu", "space_group": "P4mm", "property": "relaxed structure and formation energy", "method": {"name": "r²SCAN", "program": "our DFT code", "known_error": "On alloys and other crystals with few anions or none in our tests, it missed measured formation enthalpies by 0.05 eV per atom and volumes by 1.5% on average. Its competing phases and elements may have used any of our builds. Put on one zero, their energies agreed within 0.13 meV per atom in nine of ten, but about one magnetic run in fifty ended in another state."}, "notes": ["A learned potential took the relaxation's first steps, and DFT finished it. No distortion of lower symmetry was looked for, except any that an order of spins or orbitals brings, so the crystal may be unstable against one.", "The values with spin–orbit coupling rest on a further run, with no atom moved. All the others leave it out. In our tests on six compounds, our DFT code and VASP differed by 0.01 eV per atom on average in the coupling's effect on the formation energy.", "The hull is built from a list of measured and predicted phases of these elements, in the same method. Most of those were relaxed by a learned potential and then loosely by DFT, which in a few left the potential's cell as it was.", "In our tests the cohesive energies of 22 transition metals missed by 0.4 eV per atom on average, and a compound carries its elements' errors in proportion.", "The states at the Fermi level are averaged over about 0.1 eV.", "A label such as Hf1 counts that element's sites, in the structure's order.", "The formation energy is relative to hcp Hf, fcc Ag and fcc Au."], "values": {"formation_energy_eV_per_atom": -0.354, "energy_above_hull_meV_per_atom": 0, "cohesive_energy_eV_per_atom": 5.11, "band_gap_eV": 0.0, "states_at_fermi_level_per_eV_per_atom": 0.49, "unenhanced_sommerfeld_coefficient_mJ_per_K2_per_mol_of_atoms": 1.14, "density_g_per_cm3": 14.26, "volume_Å3_per_atom": 19.27, "magnetic_order": "none", "formation_energy_with_spin_orbit_eV_per_atom": -0.366, "band_gap_with_spin_orbit_eV": 0.0, "states_at_fermi_level_with_spin_orbit_per_eV_per_atom": 0.49, "dimensions_of_bonding": 3, "is_polar": true, "nearest_neighbours_Å": {"Hf–Au": 2.86, "Hf–Ag": 2.89}, "neighbours": {"Hf1": "4 Au at 2.86 Å, 2 Ag at 3.03 and 3.40 Å and 8 Hf (4 at 3.08 and 4 at 3.46 Å)", "Hf2": "4 Ag at 2.89 Å, 8 Hf (4 at 3.08 and 4 at 3.46 Å) and 2 Au at 3.09 and 3.34 Å", "Ag": "6 Hf (4 at 2.89, 1 at 3.03 and 1 at 3.40 Å) and 4 Au at 2.90 Å", "Au": "6 Hf (4 at 2.86, 1 at 3.09 and 1 at 3.34 Å) and 4 Ag at 2.90 Å"}, "shortest_distances_of_other_pairs_Å": {"Ag–Ag": 3.46, "Au–Au": 3.46}, "lowest_mixture_of_other_formulas": [{"formula": "Hf4Ag3Au", "space_group": "P4mm", "share_of_atoms": 0.667, "formation_energy_eV_per_atom": -0.234, "structure_is_by_analogy": true}, {"formula": "HfAu", "space_group": "P4/nmm", "share_of_atoms": 0.333, "formation_energy_eV_per_atom": -0.584, "structure_is_from": "the Materials Project"}], "energy_above_that_mixture_meV_per_atom": -3}, "structure": {"cell": {"a": 3.461, "c": 6.434}, "sites": [["Hf", "1a", 0, 0, 0], ["Hf", "1b", 0.5, 0.5, 0.2904], ["Ag", "1a", 0, 0, 0.5291], ["Au", "1b", 0.5, 0.5, 0.7707]], "relaxed_in": "r²SCAN", "before_relaxation": {"source": "a calculated one from the Open Quantum Materials Database", "space_group": "P4mm", "cell": {"a": 3.476, "c": 6.456}, "sites": [["Hf", "1a", 0, 0, 0], ["Hf", "1b", 0.5, 0.5, 0.2868], ["Ag", "1a", 0, 0, 0.526], ["Au", "1b", 0.5, 0.5, 0.7712]]}}, "notes_on_the_results": {"notes": ["Another structure of this formula, one from OQMD in space group Pmma, lies 2 meV per atom below the crystal, which counts as a tie, and has nearly the same volume.", "No lower state came from starting with parallel spins."]}, "run_times": {"relaxation_and_ground_state": ["The learned potential PET-MAD, first guess at the structure, which DFT may not use (4 atoms): 11 s on 4 vCPUs (AMD EPYC).", "Our DFT code, r²SCAN single point, 4 runs (4 atoms): from 9 s (128 k-points, spin-polarised) to 16 s (392 k-points, spin-polarised, light settings) on 4 vCPUs (AMD EPYC), summing to 47 s.", "Our DFT code, r²SCAN relaxation (4 atoms, 486 k-points, 6 steps): 17 s on 4 vCPUs (AMD EPYC).", "Our DFT code, r²SCAN relaxation (4 atoms, 2,744 k-points, 5 steps): 11 s on 16 vCPUs (AMD EPYC).", "Our DFT code, r²SCAN single point with band energies (4 atoms, 576 k-points, bands at 256 k-points): 25 s on 4 vCPUs (AMD EPYC).", "Our DFT code, r²SCAN single point with density of states (4 atoms, 1,728 k-points): 27 s on 4 vCPUs (AMD EPYC).", "Our DFT code, r²SCAN+SOC single point with density of states (4 atoms, 1,728 k-points): 33 s on 16 vCPUs (AMD EPYC).", "Together these used 20 vCPU-minutes."]}}